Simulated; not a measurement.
{"formula": "Ba2Sr3CaMg2Si4O16", "space_group": "Pm", "property": "Seebeck coefficient against doping and temperature", "of": {"carriers": "holes"}, "method": {"name": "Boltzmann equation at a constant relaxation time, on HSE06's bands with spin–orbit coupling, as our own script fitted them to its levels and r²SCAN's", "program": "The DFT code and BoltzTraP2 26.3.1", "known_error": "In our only tests with gaps over 1 eV in r²SCAN, on three oxides and TiCoSb, whose gaps reach 2.2 eV, it fell short of all 14 measured coefficients, typically by a third. Our checks add no k-points between the lines that a note describes, so a value can occasionally be off by several times what they show, above all where many bands cross near an edge, as in a supercell."}, "notes": ["But for a few atoms, the crystal's cell is nearly 2 copies of a smaller one. The smaller cell's bands and phonon branches are folded into this one's zone, so a gap may be direct, or a state or mode lie at Γ, only by that folding.", "Each mass is that of one parabolic band with as many holes and the same conductivity or Seebeck coefficient.", "The values without an axis are for grains of all orientations side by side. In so low a symmetry the axes are the conductivity's principal ones, which are found anew at each doping and temperature.", "While one sign of carrier conducts, the coefficient depends on how the relaxation time changes with energy, and not on its length. The second set of values has scattering in proportion to the density of states, which in doped crystals missed measurements by more, nearly always falling short, and sometimes had the wrong sign.", "Doping only moves the Fermi level in the static crystal's bands, which is crude at 10²¹ per cm³. Phonon drag and polarons are left out, and whether the crystal can be so doped or so heated isn't calculated.", "The remaining notes are on the crystal's structure and ground state.", "The gap in r²SCAN is typically 20 to 30% too narrow, by our tests."], "caution": "Some of these results are doubtful; see the notes after them.", "structure": {"cell": {"a": 6.969, "b": 5.479, "c": 9.485, "beta": 90}, "sites": [["Ba", "1a", 0, 0, 0], ["Ba", "1b", 0.0003, 0.5, 0.5001], ["Sr", "1a", 0.3411, 0, 0.668], ["Sr", "1a", 0.6612, 0, 0.3333], ["Sr", "1b", 0.341, 0.5, 0.1655], ["Ca", "1b", 0.6681, 0.5, 0.8341], ["Mg", "1a", 0.5004, 0, 0.9987], ["Mg", "1b", 0.5005, 0.5, 0.5017], ["Si", "1a", 0.23, 0, 0.3336], ["Si", "1a", 0.7723, 0, 0.669], ["Si", "1b", 0.2262, 0.5, 0.8332], ["Si", "1b", 0.7723, 0.5, 0.1644], ["O", "1a", 0.0004, 0, 0.3333], ["O", "1a", 0.0016, 0, 0.6675], ["O", "1a", 0.3249, 0, 0.1752], ["O", "1a", 0.6782, 0, 0.8271], ["O", "1b", 0.0016, 0.5, 0.1659], ["O", "1b", 0.3205, 0.5, 0.6749], ["O", "1b", 0.6776, 0.5, 0.3234], ["O", "1b", 0.9941, 0.5, 0.8336], ["O", "2c", 0.3216, 0.2628, 0.9121], ["O", "2c", 0.3242, 0.2375, 0.413], ["O", "2c", 0.6777, 0.2395, 0.5912], ["O", "2c", 0.6781, 0.2641, 0.0836]], "relaxed_in": "r²SCAN", "starting_structure": "a calculated one from the Alexandria database"}, "values": {"net_doping_per_cm3": [1e+18, 1e+19, 1e+20, 1e+21], "seebeck_coefficient_microvolt_per_K": {"300 K": [745, 547, 351, 170], "600 K": [822, 623, 425, 229], "900 K": [857, 658, 460, 262]}, "seebeck_coefficient_with_scattering_by_density_of_states_microvolt_per_K": {"300 K": [671, 473, 279, 124], "600 K": [783, 585, 388, 201], "900 K": [830, 632, 434, 239]}, "seebeck_coefficient_by_axis_microvolt_per_K": {"best conducting": {"300 K": [747, 549, 353, 168], "600 K": [810, 612, 414, 216], "900 K": [838, 640, 441, 242]}, "second": {"300 K": [736, 538, 344, 172], "600 K": [847, 649, 451, 258], "900 K": [893, 694, 496, 300]}, "third": {"300 K": [743, 545, 351, 182], "600 K": [846, 648, 450, 259], "900 K": [889, 691, 492, 295]}}, "conductivity_over_relaxation_time_1e18_per_ohm_m_s": {"300 K": [0.0071, 0.071, 0.7, 6.3], "600 K": [0.0056, 0.056, 0.56, 5.3], "900 K": [0.0047, 0.047, 0.47, 4.6]}, "conductivity_over_relaxation_time_by_axis_1e18_per_ohm_m_s": {"best conducting": {"300 K": [0.015, 0.15, 1.5, 14], "600 K": [0.012, 0.12, 1.1, 11], "900 K": [0.0091, 0.091, 0.91, 8.7]}, "second": {"300 K": [0.0031, 0.031, 0.3, 2.6], "600 K": [0.0026, 0.026, 0.26, 2.6], "900 K": [0.0025, 0.025, 0.25, 2.5]}, "third": {"300 K": [0.003, 0.03, 0.29, 2.6], "600 K": [0.0026, 0.026, 0.26, 2.5], "900 K": [0.0025, 0.025, 0.25, 2.5]}}, "fermi_level_below_the_valence_band_top_eV": {"300 K": [-0.16, -0.1, -0.04, 0.03], "600 K": [-0.38, -0.26, -0.14, -0.01], "900 K": [-0.61, -0.44, -0.26, -0.07]}, "conductivity_mass_in_electron_masses": {"300 K": [4.0, 4.0, 4.0, 4.5], "600 K": [5.0, 5.0, 5.1, 5.3], "900 K": [5.9, 5.9, 6.0, 6.2]}, "seebeck_mass_in_electron_masses": {"300 K": [7.0, 7.0, 7.1, 7.4], "600 K": [6.3, 6.3, 6.3, 6.2], "900 K": [5.6, 5.6, 5.5, 5.4]}, "highest_power_factor_over_relaxation_time_1e10_W_per_m_K2_s": {"300 K": 18, "600 K": 28, "900 K": 32}, "doping_at_that_power_factor_per_cm3": {"300 K": 1e+21, "600 K": 1e+21, "900 K": 1e+21}, "seebeck_coefficient_at_that_power_factor_microvolt_per_K": {"300 K": 170, "600 K": 229, "900 K": 262}, "gap_of_these_bands_eV": 6.65}, "ground_state": {"method": "r²SCAN", "program": "dft", "energy_above_hull_meV_per_atom": 7, "magnetic_order": "none"}, "notes_on_the_results": {"notes": ["The bands are r²SCAN's, corrected by a fit to HSE06's own levels at 36 k-points. Near the edges the fit misses a point that is left out of it by about 6 meV, on average.", "The bands have a gap of 6.65 eV, against a gap of 5.75 eV in r²SCAN with spin–orbit coupling.", "Within 0.3 eV of their top, the valence bands have maxima at a point near k = (0, 0.33, 0) (2 valleys), at the zone-boundary point k = (0, 0.5, 0) (one valley, 0.03 eV lower), at a point near k = (0.25, 0, 0) (2 valleys, 0.16 eV lower), at the zone-boundary point k = (0, 0.5, 0.5) (one valley, shared by 2 bands, 0.21 eV lower) and further off at other points. Here k is in the reciprocal axes of the conventional cell. Valleys with a barrier of under 15 meV between them count as one. Where two bands cross, the interpolation can make the crossing look like a valley.", "The sums count the calculated bands' states within 1.2 eV of the band edges, with BoltzTraP2's limit on the Fermi function's argument (fd._FD_XMAX) set to 60. For the second set, our script finds the mean squared velocity at each energy in bins of 0.005 meV, on up to eight randomly shifted k-meshes.", "BoltzTraP2 interpolated the bands from 540 k-points that symmetry leaves distinct, and misses further points near the edges by about 1 meV. The crystal's lattice planes lie up to 9.5 Å apart, so each k-point near a band edge was put on a line of 12 across the zone, at right angles to those planes. As a check, the sums were repeated with lines of half as many, and with a Fourier series that is smoother from one line to the next, each time with other random shifts. That changes the given tables of Seebeck coefficients and conductivities by 5% or less, with a coefficient's size taken as at least 86 μV/K and at most 500.", "The highest power factor is sought among the dopings of 10¹⁷ to 10²¹ per cm³ that give the coefficient the carriers' own sign, and leave the Fermi level within 0.5 eV of the gap. At 300, 600 and 900 K it is still rising at one of those limits."]}, "run_times": {"this_property": ["r²SCAN+SOC single point with band energies, 6 runs (28 atoms, 32 k-points): from 32 s (bands at 6 k-points) to 2.6 min (bands at 71 k-points) on 16 vCPUs (Intel Xeon), summing to 9.5 min.", "Gaussian-process model of a hybrid's correction to the bands, 3 runs: 2 to 3 s each on 4 vCPUs (AMD EPYC), summing to 7 s.", "HSE06+SOC single point with band energies, 4 runs (28 atoms, 12 k-points, light settings): from 89 s to 3.6 min (both of those: bands at 9 k-points) on 32 vCPUs, summing to 10 min.", "r²SCAN+SOC single point with band energies, 5 runs (28 atoms, 32 k-points): from 2.2 min to 14 min (both of those: bands at 70 k-points) on 16 vCPUs (Intel Xeon), summing to 26 min.", "BoltzTraP2, band interpolation and Boltzmann transport, 3 runs (28 atoms, 44 bands): from 38 s (540 irreducible k-points) to 45 s (351 irreducible k-points) on 4 vCPUs (Intel Xeon), summing to 2.1 min.", "BoltzTraP2, band interpolation and search for valleys (28 atoms, 44 bands, 193 irreducible k-points): 4 s on 4 vCPUs (Intel Xeon).", "Together these used 15 vCPU-hours."]}}